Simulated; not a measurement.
{"formula": "Y(SO4)(OH)", "space_group": "P2_1/c", "property": "a calculation that gave no result", "of": {"calculation": "Bader's analysis"}, "method": {"name": "Bader's analysis, for the crystal as relaxed in r²SCAN", "program": "dft"}, "notes": ["The remaining notes are on the crystal's structure and ground state.", "The gap in r²SCAN is typically 20 to 30% too narrow, by our tests."], "structure": {"cell": {"a": 7.966, "b": 10.943, "c": 10.993, "beta": 132.37}, "sites": [["Y", "4e", 0.2118, 0.0622, 0.3726], ["Y", "4e", 0.2787, 0.575, 0.5904], ["H", "4e", 0.0446, 0.1189, 0.8803], ["H", "4e", 0.4493, 0.5873, 0.1427], ["S", "4e", 0.1339, 0.1704, 0.6349], ["S", "4e", 0.4104, 0.6914, 0.3666], ["O", "4e", 0.0298, 0.5446, 0.6301], ["O", "4e", 0.0484, 0.5948, 0.902], ["O", "4e", 0.0977, 0.2004, 0.1576], ["O", "4e", 0.1243, 0.171, 0.4966], ["O", "4e", 0.2318, 0.6278, 0.3513], ["O", "4e", 0.3186, 0.7389, 0.2059], ["O", "4e", 0.3546, 0.1248, 0.7833], ["O", "4e", 0.4057, 0.1052, 0.072], ["O", "4e", 0.4857, 0.0124, 0.3572], ["O", "4e", 0.4956, 0.7059, 0.9815]], "relaxed_in": "r²SCAN", "starting_structure": "a measured one from the Crystallography Open Database"}, "ground_state": {"method": "r²SCAN", "program": "dft", "energy_above_hull_meV_per_atom": 0, "magnetic_order": "none"}, "notes_on_the_results": {"notes": ["The DFT code has no result, since this run didn't finish."]}, "run_times": {"this_calculation": ["r²SCAN single point with Bader charges, stopped by an error, 3 runs (64 atoms, 60 k-points): 6.0 to 8.7 min each on 16 vCPUs (AMD EPYC), summing to 21 min."]}}